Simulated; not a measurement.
{"formula": "C3H10CdNO7P", "space_group": "Cc", "property": "relaxed structure and formation energy", "method": {"name": "r²SCAN+rVV10", "program": "dft", "known_error": "On molecular and organic crystals with hydrogen in our tests, none with a Hubbard U, it put 14 formation energies 0.1 eV per atom below their measured enthalpies, and made volumes 5% too small, on average. Its competing phases and elements may have used any of our builds. Put on one zero, their energies agreed within 0.13 meV per atom in nine of ten, but about one magnetic run in fifty ended in another state."}, "notes": ["The hull is built from a list of measured and predicted phases of these elements, in the same method. Most of those were relaxed by a learned potential and then loosely by DFT, which in a few left the potential's cell as it was.", "The formation energy leaves out zero-point energy, which matters with so much hydrogen, and in our tests those of compounds rich in N–H bonds lay 0.06 to 0.19 eV per atom below their measured enthalpies.", "An organic compound can lie far above the hull and still keep, since its bonds change only over high barriers.", "The groups are judged by their atoms' distances, and leave out bonds to metals.", "A label such as H1 counts that element's sites, in the structure's order.", "The formation energy is relative to N₂ molecules, H₂ molecules, hcp Cd, graphite, black P (measured enthalpies usually start from red P or else from white P, which lies higher) and O₂ molecules.", "Our list of phases has no other structure of this formula, so none was compared.", "The gap in r²SCAN+rVV10 is typically 20 to 30% too narrow, by our tests."], "values": {"formation_energy_eV_per_atom": -0.983, "energy_above_hull_meV_per_atom": 112, "cohesive_energy_eV_per_atom": 4.29, "band_gap_eV": 5.23, "gap_is_direct": false, "least_direct_gap_eV": 5.37, "density_g_per_cm3": 2.64, "volume_Å3_per_atom": 8.62, "magnetic_order": "none", "covalent_groups_of_non_metals_per_formula_unit": {"C3H6NO5P": 1, "H2O": 2}, "dimensions_of_bonding": 3, "is_polar": true, "nearest_neighbours_Å": {"H–O": 0.97, "N–H": 1.04, "H–C": 1.09, "C–O": 1.25, "P–O": 1.52, "Cd–O": 2.22}, "neighbours": {"N": "2 H at 1.04 Å (105° apart) and 2 C at 1.48 and 1.49 Å (C–N–C 112°)", "H1 and H9": "1 N at 1.04 Å, facing 1 O at 1.83 to 1.89 Å (N–H···O 149 to 156°)", "H2, H4, H5 and H8": "1 C at 1.09 Å", "H3, H7 and H10": "1 O at 0.98 to 0.99 Å, facing 1 O at 1.70 to 1.72 Å (O–H···O 153 to 169°)", "H6": "1 O at 0.97 Å, facing 1 O at 2.15 Å (O–H···O 133°)", "Cd": "6 O at 2.22 to 2.39 Å [CdO₆ octahedron, angles 78 to 107°]", "C1": "2 H at 1.09 Å (110° apart), 1 N at 1.49 Å and 1 P at 1.83 Å (N–C–P 110°)", "C2": "2 O at 1.25 and 1.26 Å (127° apart) and 1 C at 1.52 Å", "C3": "2 H at 1.09 Å (108° apart), 1 N at 1.48 Å and 1 C at 1.52 Å (N–C–C 111°)", "P": "3 O (2 at 1.52 and 1 at 1.53 Å) and 1 C at 1.83 Å", "O1, O2 and O4": "1 P at 1.52 to 1.53 Å and 1 Cd at 2.22 to 2.32 Å (P–O–Cd 120 to 138°)", "O3 and O7": "2 H at 0.97 to 0.99 Å (107 to 108° apart) and 1 Cd at 2.26 to 2.39 Å", "O5": "1 C at 1.25 Å", "O6": "1 C at 1.26 Å and 1 Cd at 2.37 Å (C–O–Cd 124°)"}, "lowest_mixture_of_other_formulas": [{"formula": "NH4CdPO4·H2O", "space_group": "Pnma", "share_of_atoms": 0.609, "formation_energy_eV_per_atom": -1.342, "structure_is_from": "the Materials Project"}, {"formula": "H2O", "space_group": "R-3", "share_of_atoms": 0.261, "formation_energy_eV_per_atom": -1.067, "structure_is_from": "the Materials Project"}, {"formula": "C", "share_of_atoms": 0.13}], "energy_above_that_mixture_meV_per_atom": 112}, "measured": ["Measured at 153 K: a = 9.827 Å, b = 4.933 Å, c = 16.795 Å and β = 93.91° (Deng et al., Acta Crystallographica C, 2006; COD 2015541). The relaxed volume is 2.4% smaller. In the measured cell, the relaxed fractional coordinates put every atom but H within 0.11 Å of its measured place, and every H within 0.27 Å. A measured place of H is often rough, above all where it was found with X-rays, which hardly see H and put it too near the atom that it is bonded to.", "Measured: volume 8.83 Å³/atom (153 K, diffraction)."], "structure": {"cell": {"a": 9.737, "b": 4.888, "c": 16.688, "beta": 93.57}, "sites": [["N", "4a", 0.0018, 0.2054, -0.0004], ["H", "4a", 0.021, 0.06, 0.0445], ["H", "4a", 0.0632, 0.0038, 0.896], ["H", "4a", 0.0663, 0.2878, 0.2208], ["H", "4a", 0.0991, 0.4736, 0.4414], ["H", "4a", 0.2108, 0.2722, 0.9862], ["H", "4a", 0.1966, 0.3401, 0.7551], ["H", "4a", 0.2354, 0.0965, 0.8135], ["H", "4a", 0.4131, 0.3706, 0.9355], ["H", "4a", 0.4136, 0.193, 0.515], ["H", "4a", 0.4518, 0.3655, 0.7679], ["Cd", "4a", 0.3397, 0.0799, 0.1785], ["C", "4a", 0.1198, 0.3973, 0.9942], ["C", "4a", 0.378, 0.265, 0.3656], ["C", "4a", 0.468, 0.4407, 0.423], ["P", "4a", 0.1415, 0.3989, 0.5859], ["O", "4a", 0.0008, 0.2671, 0.5964], ["O", "4a", 0.1793, 0.395, 0.1522], ["O", "4a", 0.1849, 0.1447, 0.7622], ["O", "4a", 0.2528, 0.1883, 0.5726], ["O", "4a", 0.3267, 0.052, 0.3922], ["O", "4a", 0.3599, 0.3579, 0.2951], ["O", "4a", 0.4883, 0.1843, 0.7542]], "relaxed_in": "r²SCAN+rVV10", "before_relaxation": {"source": "a measured one from the Crystallography Open Database", "space_group": "Cc", "cell": {"a": 9.827, "b": 4.933, "c": 16.795, "beta": 93.91}, "sites": [["N", "4a", 0, 0.2047, 0], ["H", "4a", 0.021, 0.0812, 0.0384], ["H", "4a", 0.0497, 0.0135, 0.8989], ["H", "4a", 0.0567, 0.301, 0.2279], ["H", "4a", 0.1001, 0.4826, 0.4499], ["H", "4a", 0.2, 0.2959, 0.9873], ["H", "4a", 0.2047, 0.307, 0.7552], ["H", "4a", 0.2105, 0.1157, 0.8082], ["H", "4a", 0.417, 0.3961, 0.933], ["H", "4a", 0.4264, 0.2028, 0.5139], ["H", "4a", 0.4517, 0.341, 0.7612], ["Cd", "4a", 0.3376, 0.0785, 0.1774], ["C", "4a", 0.1173, 0.397, 0.9952], ["C", "4a", 0.3796, 0.2599, 0.3659], ["C", "4a", 0.4661, 0.4381, 0.423], ["P", "4a", 0.1401, 0.4038, 0.5868], ["O", "4a", 0.0006, 0.2773, 0.5976], ["O", "4a", 0.1803, 0.392, 0.1517], ["O", "4a", 0.1869, 0.1469, 0.7613], ["O", "4a", 0.2487, 0.1931, 0.5736], ["O", "4a", 0.3286, 0.0494, 0.393], ["O", "4a", 0.3632, 0.3449, 0.2948], ["O", "4a", 0.4836, 0.1951, 0.7486]]}}, "notes_on_the_results": {"notes": ["DFT reaches this structure both by itself and after a learned potential has taken the relaxation's first steps. No distortion of lower symmetry was looked for, except any that an order of spins or orbitals brings, so the crystal may be unstable against one.", "Through its 6 O, Cd shares corners with 3 P. Through its 3 O, P shares corners with 3 Cd. That count leaves out N and C.", "The relaxed crystal is itself among the listed phases, and the Materials Project or the COD lists a sample in its space group.", "No moments survive from a start with parallel spins.", "The band gap is indirect, from the zone-boundary point k = (1, 0, 0) to Γ. The least direct gap lies at Γ. Here k is in the reciprocal axes of the conventional cell."]}, "run_times": {"relaxation_and_ground_state": ["The learned potential PET-MAD, first guess at the structure, which DFT may not use (46 atoms): 17 s on 4 vCPUs (AMD EPYC).", "r²SCAN+rVV10 single point, 3 runs (46 atoms): from 14 s (24 k-points, spin-polarised) to 27 s (120 k-points) on 16 vCPUs (AMD EPYC), summing to 58 s.", "r²SCAN+rVV10 relaxation, 2 runs (46 atoms): 22 s (15 k-points, 10 steps) and 35 s (24 k-points, 9 steps) on 16 vCPUs (AMD EPYC).", "r²SCAN+rVV10 single point with band energies, 2 runs (46 atoms, 24 k-points): 18 s (bands at 32 k-points) and 27 s (bands at 58 k-points) on 16 vCPUs (AMD EPYC).", "Together these used 44 vCPU-minutes."]}}